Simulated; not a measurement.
{"formula": "Co2PdPt3", "space_group": "P-3m1", "property": "altermagnetism and spin splitting", "method": {"name": "r²SCAN", "program": "dft", "known_error": "Its classing of a given order agreed with a second analysis for all 137 antiferromagnets in our tests, so it is as sure as the calculated order and structure."}, "notes": ["The values leave out spin–orbit coupling.", "The remaining notes are on the crystal's structure and ground state.", "r²SCAN puts the magnetic metals Cr, Fe and Co too low in energy beside many of their compounds, so one that has been made can seem unstable, most of all where that element is among its competing phases.", "r²SCAN can give a metal moments that are too large, or that the real one lacks, and can choose the wrong order."], "caution": "The crystal's structure or ground state is in some doubt; see the notes after the results.", "structure": {"cell": {"a": 5.429, "c": 6.616}, "sites": [["Co", "1a", 0, 0, 0], ["Co", "3e", 0.5, 0, 0], ["Pd", "2d", "1/3", "2/3", 0.321], ["Pt", "6i", 0.1667, 0.8333, 0.6863]], "relaxed_in": "r²SCAN", "starting_structure": "a calculated one from the Alexandria database"}, "values": {"is_altermagnet": false, "largest_spin_moment_within_a_sphere_μB": 2.22}, "ground_state": {"method": "r²SCAN", "program": "dft", "energy_above_hull_meV_per_atom": 47, "magnetic_order": "antiferromagnetic"}, "notes_on_the_results": {"notes": ["In the calculated order, spins are parallel out to 5.43 Å, and opposed in all of the Co1–Co1 pairs at 6.62 Å and in all of the Co2–Co2 pairs at 6.62 Å. An element's sites are numbered as they come in the structure. The real crystal's pattern can be another.", "It isn't an altermagnet, since a translation takes one spin's atoms to the other's, which makes the two spins' bands the same at every k-point. None of the orders that were searched is one.", "The remaining notes are on the crystal's structure and ground state.", "Another structure of this formula, one from Alexandria in space group P4/mmm, lies 47 meV per atom below the crystal."]}}